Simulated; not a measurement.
{"formula": "BaAu2SnS4", "space_group": "C222_1", "property": "phonon spectrum", "method": {"name": "harmonic phonons by finite displacements in r²SCAN+rVV10", "program": "The DFT code for the forces and phonopy 4.13 for the dynamical matrices, with our own scripts for the force constants, their interpolation and the sums", "known_error": "In our tests of r²SCAN on insulators without moments, the highest optical frequency at Γ, without any longitudinal shift, was typically 1.3% from the measured one (91 crystals) and the entropy at 298 K 1.2% (62), with nine in ten within about 6 and 4%, but one soft polar mode was 30% too low. Those tests had phonopy's usual interpolation, and not this one, which hasn't been tested against measurement. It's least sure for the softest sound waves, which it can make too stiff or too soft, and so for the displacements, above all in layers, chains or molecules."}, "notes": ["The force constants are from frozen waves at 6 distinct wavevectors, on a superlattice that is at least 12 Å across.", "The LO–TO splitting is from Born charges and ε∞ found by perturbation theory with r²SCAN.", "The optical frequencies at Γ are without the shift of the longitudinal modes.", "The sums over the modes are given whether or not the crystal survives to each temperature, and leave out anharmonicity and thermal expansion.", "An instability between the calculated wavevectors could be missed, as could a weak one to a uniform strain.", "The Debye temperature is that of a Debye spectrum with the same mean frequency, and can lie far from the usual one, which rests on the sound waves.", "Wavevectors q are in the reciprocal axes of the conventional cell. After ≡ comes the shortest equivalent one.", "The values leave out spin–orbit coupling."], "caution": "The crystal's structure or ground state is in some doubt; see the notes after the results.", "values": {"has_imaginary_modes": false, "highest_frequency_cm-1": 355, "optical_frequencies_at_gamma_cm-1": [30, 42, 43, 47, 51, 52, 58, 59, 64, 67, 71, 75, 76, 79, 79, 80, 89, 97, 99, 122, 125, 152, 154, 156, 160, 177, 183, 186, 195, 297, 300, 301, 302, 303, 307, 309, 321, 324, 331, 332, 336, 339, 341, 348, 352], "highest_longitudinal_frequency_at_gamma_cm-1": 353, "frequencies_at_zone_boundary_cm-1": {"q = (0, 0, 1/2)": [20, 20, 27, 27, 36, 36, 47, 47, 56, 56, 65, 65, 72, 72, 76, 76, 79, 79, 79, 79, 99, 99, 124, 124, 153, 153, 160, 160, 180, 180, 197, 197, 298, 298, 301, 301, 308, 308, 315, 315, 329, 329, 333, 333, 342, 342, 351, 351], "q = (1/2, 1/2, 0)": [23, 32, 40, 41, 48, 50, 53, 54, 54, 56, 60, 63, 66, 68, 71, 73, 74, 75, 81, 81, 96, 101, 112, 115, 157, 160, 162, 162, 178, 180, 184, 191, 295, 298, 304, 307, 309, 313, 315, 318, 323, 334, 336, 336, 342, 347, 348, 348], "q = (1, 0, 0) ≡ (0, 1, 0)": [28, 29, 39, 41, 44, 52, 53, 53, 56, 56, 64, 65, 65, 68, 75, 79, 79, 80, 81, 94, 107, 109, 126, 131, 149, 149, 152, 157, 182, 184, 194, 196, 290, 294, 302, 304, 311, 316, 321, 325, 326, 330, 333, 334, 335, 341, 348, 355], "q = (1/2, 1/2, 1/2)": [30, 30, 39, 39, 48, 48, 50, 50, 55, 55, 62, 62, 69, 69, 71, 71, 75, 75, 81, 81, 100, 100, 112, 112, 160, 160, 161, 161, 178, 178, 189, 189, 297, 297, 306, 306, 311, 311, 314, 314, 331, 331, 336, 336, 344, 344, 348, 348], "q = (1, 0, 1/2) ≡ (0, 1, 1/2)": [33, 33, 36, 36, 47, 47, 53, 53, 57, 57, 66, 66, 68, 68, 74, 74, 80, 80, 87, 87, 108, 108, 129, 129, 149, 149, 154, 154, 184, 184, 195, 195, 291, 291, 303, 303, 314, 314, 322, 322, 329, 329, 334, 334, 336, 336, 352, 352]}, "dispersion_cm-1": {"(ζ, 0, 0)": {"ζ = 0": [0, 0, 0, 30, 42, 47, 48, 51, 52, 58, 59, 64, 67, 71, 75, 76, 79, 79, 80, 90, 97, 99, 122, 127, 154, 156, 157, 160, 178, 183, 186, 195, 297, 300, 301, 301, 303, 308, 309, 324, 326, 332, 336, 339, 341, 348, 351, 352], "ζ = 1/2*": [25, 36, 39, 46, 48, 48, 50, 53, 57, 58, 60, 64, 66, 67, 70, 73, 76, 76, 77, 80, 99, 102, 110, 114, 157, 161, 161, 163, 177, 182, 183, 190, 296, 300, 302, 307, 309, 310, 318, 318, 323, 334, 335, 336, 342, 345, 347, 350], "ζ = 1": [28, 29, 39, 41, 44, 52, 53, 53, 56, 56, 64, 65, 65, 68, 75, 79, 79, 80, 81, 94, 107, 109, 126, 131, 149, 149, 152, 157, 182, 184, 194, 196, 290, 294, 302, 304, 311, 316, 321, 325, 326, 330, 333, 334, 335, 341, 348, 355]}, "(0, ζ, 0)": {"ζ = 0": [0, 0, 0, 30, 42, 43, 47, 51, 52, 58, 59, 67, 69, 71, 75, 77, 79, 80, 81, 89, 97, 100, 122, 125, 152, 154, 156, 165, 177, 183, 186, 208, 297, 300, 301, 303, 307, 309, 309, 321, 329, 331, 332, 336, 339, 343, 348, 353], "ζ = 1/2*": [19, 24, 34, 35, 42, 50, 50, 55, 55, 57, 59, 64, 68, 73, 73, 76, 79, 79, 82, 88, 103, 104, 124, 127, 150, 152, 154, 160, 179, 186, 188, 204, 293, 297, 301, 302, 308, 313, 320, 321, 328, 328, 334, 334, 340, 340, 348, 354], "ζ = 1": [28, 29, 39, 41, 44, 52, 53, 53, 56, 56, 64, 65, 65, 68, 75, 79, 79, 80, 81, 94, 107, 109, 126, 131, 149, 149, 152, 157, 182, 184, 194, 196, 290, 294, 302, 304, 311, 316, 321, 325, 326, 330, 333, 334, 335, 341, 348, 355]}, "(0, 0, ζ)": {"ζ = 0": [0, 0, 0, 31, 42, 43, 47, 51, 52, 58, 64, 65, 67, 72, 75, 76, 79, 79, 80, 89, 97, 99, 122, 125, 152, 154, 159, 160, 177, 183, 195, 200, 297, 300, 301, 301, 307, 309, 312, 321, 324, 331, 333, 336, 341, 343, 348, 352], "ζ = 1/4*": [10, 14, 19, 28, 38, 44, 45, 49, 54, 57, 65, 66, 68, 73, 75, 76, 78, 79, 80, 85, 98, 99, 123, 124, 152, 154, 159, 160, 178, 182, 195, 199, 297, 300, 300, 302, 307, 308, 313, 319, 326, 332, 332, 335, 342, 343, 349, 352], "ζ = 1/2": [20, 20, 27, 27, 36, 36, 47, 47, 56, 56, 65, 65, 72, 72, 76, 76, 79, 79, 79, 79, 99, 99, 124, 124, 153, 153, 160, 160, 180, 180, 197, 197, 298, 298, 301, 301, 308, 308, 315, 315, 329, 329, 333, 333, 342, 342, 351, 351]}}, "density_of_states": {"bin_width_cm-1": 20, "percent_of_modes": [0, 6, 14, 17, 5, 5, 2, 6, 4, 6, 0, 0, 0, 0, 4, 11, 11, 7]}, "mean_frequency_cm-1": 170, "mean_frequency_by_element_cm-1": {"Ba": 73, "Au": 77, "Sn": 141, "S": 248}, "debye_temperature_of_the_mean_frequency_K": 326, "widest_gap_cm-1": 82, "branch_groups": [{"branches": 24, "range_cm-1": [0, 131], "kinetic_energy_percent": {"Au": 46, "Ba": 24, "Sn": 19, "S": 12}}, {"branches": 4, "range_cm-1": [149, 165], "kinetic_energy_percent": {"S": 91}}, {"branches": 4, "range_cm-1": [176, 208], "kinetic_energy_percent": {"S": 91}}, {"branches": 16, "range_cm-1": [290, 355], "kinetic_energy_percent": {"S": 87}}], "zero_point_energy_meV_per_atom": 31.6, "vibrational_free_energy_meV_per_atom": {"50 K": 30, "100 K": 24, "200 K": 0, "298 K": -35, "600 K": -183, "1000 K": -438}, "vibrational_entropy_J_per_K_mol_atoms": {"50 K": 7.4, "100 K": 16.2, "200 K": 29.2, "298 K": 38.1, "600 K": 54.8, "1000 K": 67.4}, "isochoric_heat_capacity_J_per_K_mol_atoms": {"50 K": 10.0, "100 K": 15.8, "200 K": 21.3, "298 K": 23.1, "600 K": 24.4, "1000 K": 24.8}, "isochoric_specific_heat_at_298_K_J_per_g_K": 0.237, "mean_on_site_force_constant_N_per_m": {"Ba": 52, "Au": 122, "Sn": 214, "S": 133}, "rms_displacement_along_one_axis_at_298_K_Å": {"Ba": 0.13, "Au": 0.125, "Sn": 0.114, "S": 0.123}, "rms_displacement_along_one_axis_at_0_K_Å": {"Ba": 0.045, "Au": 0.04, "Sn": 0.041, "S": 0.055}, "rms_displacement_by_axis_at_298_K_Å": {"Ba": {"a": 0.144, "b": 0.12, "c": 0.124}, "Au": {"a": 0.11, "b": 0.129, "c": 0.134}, "Sn": {"a": 0.096, "b": 0.121, "c": 0.123}, "S": {"a": 0.113, "b": 0.129, "c": 0.126}}}, "structure": {"cell": {"a": 6.709, "b": 10.991, "c": 10.955}, "sites": [["Ba", "4b", 0, 0.2201, 0.25], ["Au", "8c", 0.003, 0.0932, 0.5971], ["Sn", "4a", 0.499, 0, 0], ["S", "8c", 0.2152, 0.3222, 0.0055], ["S", "8c", 0.2137, 0.4885, 0.3202]], "relaxed_in": "r²SCAN+rVV10", "starting_structure": "a calculated one from the Open Quantum Materials Database"}, "ground_state": {"method": "r²SCAN+rVV10", "program": "dft", "energy_above_hull_meV_per_atom": 0, "magnetic_order": "none"}, "notes_on_the_results": {"notes": ["For the interpolation, each force constant, apart from the dipoles' part, which is summed by Ewald's method, is shared among its pair's periodic images, with weights that fall as the seventh power of their distance, and the shares are then adjusted to meet Born and Huang's conditions of rotational invariance and zero stress. That leaves the modes at the superlattice's own wavevectors as they were calculated.", "The zone's boundary is listed only where a wave doubles the cell. The softest mode there has 58% of its kinetic energy on Au, 15% on S, 14% on Ba and 13% on Sn, and moves the atoms mostly along b.", "The dispersion's lines are in the reciprocal axes of the conventional cell, and run from Γ up to the wave that doubles the primitive cell. A point with * is interpolated, which is least sure for the lowest branches, and can make a real mode imaginary, or an imaginary one real. At ζ = 0 the longitudinal modes have their shift for that direction.", "The remaining notes are on the crystal's structure and ground state.", "At its size, the gap in r²SCAN+rVV10 is typically 20 to 40% too narrow, by our tests, and can be under half the real one."]}, "run_times": {"this_property": ["r²SCAN+rVV10 single point, 113 runs: from 13 s (16 atoms, 128 k-points) to 82 s (32 atoms, 64 k-points) on 16 vCPUs (AMD EPYC), summing to 91 min.", "r²SCAN DFPT permittivity and Born charges with their ground state (16 atoms, 75 k-points, further k-points of its own for the field's response): 72 s on 16 vCPUs (AMD EPYC).", "phonopy, phonon spectrum and thermal properties from given force constants (16 atoms): 4 s on 4 vCPUs (Intel Xeon).", "phonopy, phonon spectrum and thermal properties from given force constants (16 atoms): 21 s on 1 vCPU (Intel Xeon).", "phonopy, phonon density of states from given force constants (16 atoms): 4 s on 1 vCPU (Intel Xeon).", "phonopy, phonon dispersion from given force constants (16 atoms): 1 s on 1 vCPU (Intel Xeon).", "Together these used 24 vCPU-hours."]}}